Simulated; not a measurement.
{"formula": "Mn3O2F4", "space_group": "P-1", "property": "relaxed structure and formation energy", "method": {"name": "r²SCAN+U (U = 1.7 eV on Mn)", "program": "dft", "known_error": "On oxides and halides with a U in our tests, it missed measured formation enthalpies by 0.03 eV per atom and volumes by 1% on average. Its competing phases and elements may have used any of our builds. Put on one zero, their energies agreed within 0.13 meV per atom in nine of ten, but about one magnetic run in fifty ended in another state."}, "notes": ["A learned potential took the relaxation's first steps, and DFT finished it. No distortion of lower symmetry was looked for, except any that an order of spins or orbitals brings, so the crystal may be unstable against one.", "The hull is built from a list of measured and predicted phases of these elements, in the same method. Most of those were relaxed by a learned potential and then loosely by DFT, which in a few left the potential's cell as it was.", "The energies of the metals with a U, and of O₂, F₂ and Cl₂, each have a shift that is fitted to measured formation enthalpies.", "In our tests on fluorides of Cr and Co, the method favoured the metal's higher valence by about 0.2 eV per metal atom, which bears on the energy above the hull.", "A label such as Mn1 counts that element's sites, in the structure's order.", "The formation energy is relative to Mn's fitted energy, O₂'s fitted energy and F₂'s fitted energy.", "In our tests on five chlorides and bromides, the gap in r²SCAN with a U was up to 1.5 eV too narrow. We have tested no fluoride, whose gap may be several eV too narrow.", "r²SCAN+U can choose the wrong magnetic order, or give one to a crystal that really has none."], "caution": "Some of these results are doubtful; see the notes after them.", "values": {"formation_energy_eV_per_atom": -2.535, "energy_above_hull_meV_per_atom": 46, "band_gap_eV": 0.51, "gap_is_direct": true, "least_direct_gap_eV": 0.51, "density_g_per_cm3": 4.32, "volume_Å3_per_atom": 11.65, "magnetic_order": "ferromagnetic", "kind_of_order_is_decided_in_this_method": false, "net_moment_μB_per_formula_unit": 13.0, "dimensions_of_bonding": 3, "is_polar": false, "nearest_neighbours_Å": {"Mn–O": 1.88, "Mn–F": 1.93}, "neighbours": {"Mn1 and Mn2": "2 O at 1.90 to 1.92 Å and 4 F at 1.93 to 2.11 Å [MnO₂F₄ octahedron, angles 81 to 99°]", "Mn3 and Mn4": "2 O at 1.88 to 2.05 Å and 4 F at 2.05 to 2.28 Å [MnO₂F₄ octahedron, uneven bonds, angles 75 to 110°]", "O1 and O2": "3 Mn at 1.88 to 2.05 Å", "F1": "3 Mn (1 at 2.05, 1 at 2.19 and 1 at 2.28 Å)", "F2 and F3": "3 Mn at 1.93 to 2.18 Å", "F4": "3 Mn (1 at 2.05, 1 at 2.09 and 1 at 2.22 Å)"}, "shortest_distances_of_other_pairs_Å": {"Mn–Mn": 3.08}, "lowest_mixture_of_other_formulas": [{"formula": "MnF2", "space_group": "P4_2/mnm", "share_of_atoms": 0.667, "formation_energy_eV_per_atom": -2.953, "structure_is_from": "the Materials Project"}, {"formula": "MnO2", "space_group": "P4_2/mnm", "share_of_atoms": 0.333, "formation_energy_eV_per_atom": -1.836, "structure_is_from": "the Materials Project"}], "energy_above_that_mixture_meV_per_atom": 46}, "structure": {"cell": {"a": 4.687, "b": 5.695, "c": 7.869, "alpha": 87.23, "beta": 87.94, "gamma": 89.42}, "sites": [["Mn", "1a", 0, 0, 0], ["Mn", "1e", 0.5, 0.5, 0], ["Mn", "2i", 0.0303, 0.6668, 0.3184], ["Mn", "2i", 0.4515, 0.1663, 0.3243], ["O", "2i", 0.1814, 0.9443, 0.2126], ["O", "2i", 0.2945, 0.4665, 0.2127], ["F", "2i", 0.1913, 0.6148, 0.575], ["F", "2i", 0.2372, 0.2908, 0.9029], ["F", "2i", 0.2742, 0.7915, 0.8947], ["F", "2i", 0.2871, 0.1325, 0.5751]], "relaxed_in": "r²SCAN+U (U = 1.7 eV on Mn)", "before_relaxation": {"source": "a calculated one from the Materials Project", "space_group": "P-1", "cell": {"a": 4.791, "b": 5.774, "c": 7.992, "alpha": 87.21, "beta": 87.79, "gamma": 89.6}, "sites": [["Mn", "1a", 0, 0, 0], ["Mn", "1e", 0.5, 0.5, 0], ["Mn", "2i", 0.0309, 0.6681, 0.3181], ["Mn", "2i", 0.4544, 0.1692, 0.3249], ["O", "2i", 0.1755, 0.9493, 0.2152], ["O", "2i", 0.3023, 0.4735, 0.2127], ["F", "2i", 0.1856, 0.6168, 0.5765], ["F", "2i", 0.2243, 0.2982, 0.9063], ["F", "2i", 0.287, 0.7979, 0.8989], ["F", "2i", 0.2903, 0.1354, 0.5754]]}}, "notes_on_the_results": {"notes": ["Through its 2 O and 4 F, each Mn shares edges with 2 Mn, and corners with 8 Mn (Mn–O/F–Mn 123 to 134°).", "Another structure of this formula, one from the Materials Project in space group P4_2/mnm, lies 15 meV per atom below the crystal. That structure has a formation energy of −2.550 eV per atom and 11.9 Å³ per atom, and is listed with 18 atoms in its primitive cell. On its own mesh of k-points, that structure's gap is 1.9 eV in r²SCAN+U (a full calculation may find another magnetic order, and a gap that differs by about 1 eV).", "The magnetic order is undecided, since the lowest states are too close to rank with confidence.", "Occupations of the d shells' natural orbitals, out of 1 for each spin, with U = 1.7 eV on Mn: Mn1, majority 1.00, 0.99 × 2, 0.98, 0.52 and minority 0.20, 0.10, 0.09, 0.05, 0.04; Mn2, majority 1.00, 0.99 × 2, 0.98, 0.51 and minority 0.21, 0.10, 0.09, 0.05, 0.04; Mn3, majority 1.00, 0.99 × 2, 0.98, 0.57 and minority 0.19, 0.10, 0.08, 0.06, 0.04; Mn4, majority 1.00, 0.99 × 2, 0.98, 0.93 and minority 0.09, 0.07, 0.04, 0.03, 0.02.", "The electrons with a U may settle in several states, and this is the lowest that a search found in this cell.", "The band gap is direct, at the zone-boundary point k = (0.5, 0.5, 0.5). Both edges of the gap belong to the majority spin. The valence bands are as high at a point near k = (0.46, 0.48, −0.27), to within 0.01 eV. Here k is in the reciprocal axes of the conventional cell."]}, "run_times": {"relaxation_and_ground_state": ["The learned potential PET-OMat, first guess at the structure, which DFT may not use (18 atoms): 10 s on 4 vCPUs (Intel Xeon).", "r²SCAN+U single point, 59 runs (spin-polarised): from 6 s (18 atoms, 90 k-points, light settings) to 2.6 min (36 atoms, 96 k-points) on 16 vCPUs, summing to 28 min.", "r²SCAN+U single point, 2 runs (18 atoms, 24 k-points, spin-polarised, light settings): 14 s each on 4 vCPUs (Intel Xeon).", "r²SCAN+U search for the lowest filling of the orbitals, 2 runs (18 atoms, 12 k-points, spin-polarised, light settings): 17 to 28 s each on 4 vCPUs (Intel Xeon).", "r²SCAN+U relaxation, 8 runs (spin-polarised): from 25 s (18 atoms, 90 k-points, 10 steps) to 2.4 min (36 atoms, 48 k-points, 8 steps) on 16 vCPUs, summing to 11 min.", "r²SCAN+U single point with band energies, 3 runs (18 atoms, 180 k-points, spin-polarised): from 36 s (bands at 30 k-points) to 64 s (bands at 332 k-points) on 16 vCPUs (Intel Xeon), summing to 2.3 min.", "Together these used 11 vCPU-hours."]}}